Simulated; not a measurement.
{"formula": "Sm2Mn3Sb4S12", "space_group": "P-1", "property": "the band gap in LAK, TASK, mTASK or HLE17, semilocal stand-ins for a hybrid", "method": {"name": "a meta-GGA made for gaps, starting from the crystal as relaxed in r²SCAN", "program": "VASP 6.6.1", "settings": {"functional": "HLE17"}, "run_in": "HLE17", "in_general": "Each meta-GGA is self-consistent on the ground state's structure and magnetic order, without spin–orbit coupling. Against measured gaps, our mean signed errors for s–p semiconductors and for insulators over 4.5 eV were: TASK +0.1 and −0.5 eV, mTASK +0.4 and +0.5, LAK −0.2 and −2.4, HLE17 −0.3 and −1.7, and r²SCAN −0.6 and −2.5. All were low for oxides with empty d shells, and TASK averaged −0.7 in oxides and fluorides. VASP gives the levels, and our own scripts find the band edges. Any check in GPAW calls Libxc through a wrapper of our own for LAK and HLE17, and makes some of its PAW files afresh.", "caveats": ["HLE17's authors scaled its exchange and correlation empirically, partly to match semiconductors' measured band gaps, and this crystal may have been among those used.", "Our PAW files hold the 4f electrons of Sm in the core, as those of a trivalent ion, so its 4f moments and levels are left out unless a method treats that shell by name."]}, "structure": {"cell": {"a": 3.877, "b": 10.202, "c": 12.133, "alpha": 93.6, "beta": 98.51, "gamma": 100.7}, "sites": [["Sm", "2i", 0.1135, 0.3455, 0.8622], ["Mn", "1a", 0, 0, 0], ["Mn", "2i", 0.2229, 0.9937, 0.3822], ["Sb", "2i", 0.2829, 0.7349, 0.8201], ["Sb", "2i", 0.493, 0.3351, 0.5523], ["S", "2i", 0.0832, 0.4712, 0.6526], ["S", "2i", 0.1373, 0.0857, 0.1964], ["S", "2i", 0.187, 0.862, 0.544], ["S", "2i", 0.2677, 0.443, 0.1018], ["S", "2i", 0.4174, 0.8187, 0.024], ["S", "2i", 0.478, 0.1967, 0.7123]], "relaxed_in": "r²SCAN", "starting_structure": "a measured one from the Crystallography Open Database"}, "values": {"band_gap_in_HLE17_in_eV": 1.64, "excess_of_the_least_direct_gap_over_the_band_gap_in_HLE17_in_eV": 0.18}, "notes_on_the_results": {"notes": ["Band gap in HLE17, by VASP, on the structure and in the magnetic order that r²SCAN gave: 1.64 eV, indirect. The least direct gap is 1.82 eV. That is in the zone of the magnetic cell, which is twice as large as the crystal's primitive cell and folds its bands.", "Band gap in r²SCAN itself, by our DFT code in the ground state: 1.19 eV, indirect.", "Moments within atomic spheres in HLE17: Mn 4.39 μB (r²SCAN has 4.23)."]}, "run_times": {"this_calculation": ["VASP, HLE17 ground state and band-edge search, including its r²SCAN start (42 atoms, 12 k-points, spin-polarised): 9.9 h on 16 vCPUs (AMD EPYC)."]}}